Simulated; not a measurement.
{"formula": "Ca3Pd2", "space_group": "R-3", "property": "electron–phonon coupling and superconductivity", "method": {"name": "Harmonic phonons and their coupling to the electrons by linear response in r²SCAN, without spin–orbit coupling, and then the isotropic Eliashberg equations, with an assumed μ* of 0.13, the conventional value (arXiv:cond-mat/9604124), which we take at the phonons' root mean square energy", "program": "dft", "known_error": "In our tests on 39 superconductors it gave 0.3 to 5.5 times the measured transition temperature, and typically 1.3 times, on 20 its λ was typically 1.5 times the value inferred from experiment, and a few metals that hardly superconduct, or don't, got transitions of up to 12 K."}, "notes": ["The mesh of phonons stands for a supercell 12 Å wide. The electrons' smearing of 0.4 eV, with which the phonons were calculated, can hide a weak charge-density wave. For the sums over the Fermi surface, the phonons and their coupling were interpolated onto a much denser mesh.", "With an eighth of the points on the mesh for the Fermi surface, λ comes out within 1%. The full mesh's density of states is within 3% of the converged one. The phonons' own mesh wasn't refined. At q = (0, 0, 1.5) and q = (0.5, 0, 0.5) in the reciprocal axes of the cell that is given, where a distortion would double the primitive cell, the phonons are merely interpolated, so an instability there could be missed.", "A transition temperature of zero means that none was found down to 0.1 K."], "structure": {"cell": {"a": 8.924, "c": 16.886}, "sites": [["Ca", "3a", 0, 0, 0], ["Ca", "6c", 0, 0, 0.2036], ["Ca", "18f", 0.0119, 0.2616, 0.5933], ["Pd", "18f", 0.0213, 0.6093, 0.5657]], "relaxed_in": "r²SCAN", "starting_structure": "a calculated one from the Materials Project"}, "values": {"electron_phonon_coupling_lambda": 0.13, "lambda_by_the_element_that_moves": {"Ca": 0.06, "Pd": 0.07}, "three_lowest_branches_share_of_lambda_percent": 16, "most_strongly_coupled_share_of_the_zone_that_gives_half_of_lambda_percent": 46, "superconducting_temperature_K": 0.0, "superconducting_temperature_at_other_mu_star_K": {"0.10": 0, "0.16": 0}, "superconducting_temperature_anisotropic_K": 0.0, "sommerfeld_coefficient_with_phonon_enhancement_mJ_per_K2_per_mol_of_formula_units": 5.0, "states_of_both_spins_at_fermi_level_per_eV_per_atom": 0.37, "plasma_energy_eV": 2.7, "root_mean_square_fermi_speed_1e6_m_per_s": 0.44, "coupling_weighted_logarithmic_mean_phonon_energy_meV": 11, "coupling_weighted_root_mean_square_phonon_energy_meV": 14, "lambda_times_mean_square_phonon_energy_meV2": 28, "phonon_energy_below_which_half_of_lambda_lies_meV": 10, "highest_phonon_energy_meV": 27}, "ground_state": {"method": "r²SCAN", "program": "dft", "energy_above_hull_meV_per_atom": 0, "magnetic_order": "none"}, "run_times": {"this_property": ["r²SCAN single point (15 atoms, 3×3×3 k-mesh): 13 s on 4 vCPUs (Intel Xeon).", "r²SCAN single point (15 atoms, 324 k-points): 12 s on 16 vCPUs (AMD EPYC).", "r²SCAN relaxation (15 atoms, 5×5×5 k-mesh, 2 steps): 9 s on 16 vCPUs (AMD EPYC).", "r²SCAN DFPT electron–phonon coupling with its ground state, Boltzmann resistivity and Eliashberg equations (15 atoms, 108 k-points, 4-point q-mesh, 2,048-point fine k- and q-mesh): 92 min on 60 vCPUs (Intel Xeon).", "Together these used 92 vCPU-hours."]}}